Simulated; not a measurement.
{"formula": "C4H10Hg2O6P2", "space_group": "P2_1/c", "property": "band gap", "method": {"name": "HSE06, without phonons or spin–orbit coupling, but for the values that name the coupling", "program": "dft"}, "notes": ["The change that spin–orbit coupling makes to the gap is from HSE06 made self-consistent with it.", "Coordinates of k are in the reciprocal axes of the conventional cell."], "structure": {"cell": {"a": 9.354, "b": 7.751, "c": 6.833, "beta": 96.17}, "sites": [["Hg", "4e", 0.0552, 0.1429, 0.0522], ["H", "4e", 0.2108, 0.6501, 0.8139], ["H", "4e", 0.3566, 0.5902, 0.5199], ["H", "4e", 0.3764, 0.1304, 0.9755], ["H", "4e", 0.4664, 0.6532, 0.1996], ["H", "4e", 0.473, 0.0695, 0.6568], ["C", "4e", 0.4148, 0.5304, 0.2292], ["C", "4e", 0.4231, 0.0036, 0.9504], ["P", "4e", 0.2324, 0.5352, 0.115], ["O", "4e", 0.1565, 0.6936, 0.1822], ["O", "4e", 0.1653, 0.1349, 0.6691], ["O", "4e", 0.2404, 0.5394, 0.8857]], "relaxed_in": "r²SCAN+rVV10", "starting_structure": "a measured one from the Crystallography Open Database"}, "values": {"band_gap_eV": 4.52, "gap_type": "indirect", "valence_top_at": "zone-boundary point k = (0, 0.5, 0.5)", "conduction_bottom_at": "Γ", "least_direct_gap_eV": 4.66, "least_direct_gap_at": "Γ", "band_gap_with_spin_orbit_eV": 4.53, "least_direct_gap_with_spin_orbit_eV": 4.67}, "ground_state": {"method": "r²SCAN+rVV10", "program": "dft", "energy_above_hull_meV_per_atom": 65, "band_gap_eV": 3.7, "band_gap_with_spin_orbit_eV": 3.7, "magnetic_order": "none"}, "notes_on_the_results": {"on_the_method": {"known_error": "In our tests on crystals other than halides to which it gave 4 to 6 eV, HSE06 missed 14 measured band gaps by 0.4 eV on average, nearly always too narrow, and 28 edges of absorption by as much, either way."}}, "run_times": {"this_property": ["HSE06 single point with band energies, 2 runs (48 atoms, 12 k-points): 36 s (bands at 1 k-point) and 72 s (bands at 8 k-points) on 16 vCPUs (AMD EPYC).", "HSE06+SOC single point with band energies (48 atoms, 12 k-points, bands at 1 k-point): 5.4 min on 8 vCPUs (AMD EPYC).", "Together these used 72 vCPU-minutes."]}}